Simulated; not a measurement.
{"formula": "Na5NpO6", "space_group": "C2/m", "property": "lattice thermal conductivity", "of": {"temperature_K": 300}, "method": {"name": "the phonons' Boltzmann equation with three-phonon, four-phonon and isotope scattering, and wave-like tunnelling between branches, on forces from r²SCAN", "program": "The DFT code, phono3py 4.13 and FourPhonon 1.3, with our own scripts for the force constants", "known_error": "In our test of r²SCAN near 300 K on 7 crystals with such strongly damped phonons, it was typically a factor of 1.4 from the measured value, and mostly too low."}, "notes": ["The conductivity is a mean over directions, for the perfect lattice as it is at 0 K, whether or not that survives to this temperature.", "The force constants were fitted to the forces in 118 randomly displaced supercells, with Born charges found by perturbation theory with r²SCAN.", "The strongest bonds set the cubic forces' share, which says little of a loosely held atom.", "The carriers' medians are weighted by the heat that each mode carries, and that of the free path needn't be the product of the other two. These medians follow whichever modes still carry the heat, so more scattering can raise them.", "Branches are counted from the lowest at each wavevector.", "The phonons' mesh has 810 wavevectors, and a listed mode's share of the heat is that of all its equivalent wavevectors together. The modes nearest Γ also stand for the longer waves that the mesh misses, so their shares, and those of the lowest frequencies, depend on the mesh. The four-phonon rates are sampled at random, so the lifetime and share of a mode that is scattered mostly that way can be far off.", "Tunnelling between branches is in the conductivity, and is left out of the shares of the heat and of the medians.", "An element's sites are numbered in the order in which the structure lists them.", "Np is taken as one isotope, and the defects that radioactive decay leaves in a real crystal, which lower its conductivity, are left out.", "Wavevectors q are in the reciprocal axes of the conventional cell.", "The vibrations are calculated without spin–orbit coupling, which can shift them with such heavy atoms.", "We haven't tested the vibrations of any compound of Np, Pu, Am or Cm against measurement.", "The remaining notes are on the crystal's structure and ground state.", "Where empty 5f levels set the gap, that in r²SCAN can be far narrower than a hybrid functional's, and we haven't tested it against measurement.", "With spin–orbit coupling a gap in r²SCAN is usually too narrow, so it needn't be nearer the real one than the gap without."], "caution": "Some of these results are doubtful; see the notes after them.", "values": {"conductivity_W_per_m_K": 2.7, "conductivity_by_axis_W_per_m_K": {"a": 2.7, "b": 2.6, "c": 2.6}, "principal_conductivities_W_per_m_K": [2.4, 2.6, 3.1], "isotopically_pure_conductivity_W_per_m_K": 2.7, "conductivity_in_100_nm_grains_W_per_m_K": 2.1, "conductivity_by_axis_within_one_100_nm_grain_W_per_m_K": {"a": 2.1, "b": 1.9, "c": 2.1}, "frequency_below_which_heat_is_carried_in_100_nm_grains_cm-1": {"50%": 85, "90%": 497}, "percent_of_heat_by_the_lowest_three_branches_in_100_nm_grains": 53, "lattice_thermal_diffusivity_mm2_per_s": 1.0, "isochoric_heat_capacity_MJ_per_m3_K": 2.7, "heat_carriers": {"median_free_path_nm": 14, "median_speed_km_per_s": 2.9, "median_lifetime_ps": 5.8, "percent_of_heat_capacity_that_carries_half_the_heat": 0.78}, "frequency_below_which_heat_is_carried_cm-1": {"50%": 62, "90%": 476}, "percent_of_heat_by_frequency_cm-1": {"0 to 100": 67, "100 to 200": 7, "200 to 300": 6, "300 to 400": 2, "400 to 500": 11, "500 to 600": 5, "over 600": 2}, "percent_of_heat_by_branch": {"1": 6, "2": 34, "3": 25, "4": 4, "5": 1, "6": 1, "7 to 36": 30}, "modes_that_carry_the_most_heat": [{"branch": 2, "at": "q = (0, 1/5, 1/9)", "equivalent_wavevectors": 4, "frequency_cm-1": 30, "speed_km_per_s": 3.1, "lifetime_ps": 50, "percent_of_heat": 4.1}, {"branch": 3, "at": "q = (0, 0, 1/9)", "equivalent_wavevectors": 2, "frequency_cm-1": 35, "speed_km_per_s": 4.9, "lifetime_ps": 33, "percent_of_heat": 3.9}, {"branch": 2, "at": "q = (0, 1/5, 0)", "equivalent_wavevectors": 2, "frequency_cm-1": 19, "speed_km_per_s": 2.9, "lifetime_ps": 87, "percent_of_heat": 3.7}, {"branch": 2, "at": "q = (1/9, 0, −1/9)", "equivalent_wavevectors": 2, "frequency_cm-1": 23, "speed_km_per_s": 2.9, "lifetime_ps": 77, "percent_of_heat": 3.3}, {"branch": 3, "at": "q = (1/9, 0, 0)", "equivalent_wavevectors": 2, "frequency_cm-1": 35, "speed_km_per_s": 5.0, "lifetime_ps": 27, "percent_of_heat": 3.2}, {"branch": 2, "at": "q = (1/9, 1/5, 0)", "equivalent_wavevectors": 4, "frequency_cm-1": 29, "speed_km_per_s": 3.0, "lifetime_ps": 39, "percent_of_heat": 3.1}, {"branch": 3, "at": "q = (0, 1/5, 0)", "equivalent_wavevectors": 2, "frequency_cm-1": 33, "speed_km_per_s": 4.8, "lifetime_ps": 22, "percent_of_heat": 2.6}, {"branch": 3, "at": "q = (1/9, 1/5, −1/9)", "equivalent_wavevectors": 4, "frequency_cm-1": 48, "speed_km_per_s": 4.3, "lifetime_ps": 14, "percent_of_heat": 2.2}], "heat_capacity_weighted_anharmonic_linewidth_percent_of_frequency": 5.6, "that_linewidth_without_four_phonon_scattering_percent": 2.3, "cubic_forces_at_classical_thermal_displacements_percent_of_harmonic": 18, "four_phonon_percent_of_heat_carrying_phonons_scattering": 17, "tunnelling_percent_of_conductivity": 11}, "structure": {"cell": {"a": 5.783, "b": 9.939, "c": 5.712, "beta": 110.32}, "sites": [["Na", "2a", 0, 0, 0], ["Na", "4g", 0, 0.3238, 0], ["Na", "4h", 0, 0.1667, 0.5], ["Np", "2d", 0, 0.5, 0.5], ["O", "4i", 0.2887, 0, 0.712], ["O", "8j", 0.2187, 0.3552, 0.7238]], "relaxed_in": "r²SCAN", "starting_structure": "a measured one from the Crystallography Open Database"}, "ground_state": {"method": "r²SCAN", "program": "dft", "energy_above_hull_meV_per_atom": 0, "magnetic_order": "none"}, "notes_on_the_results": {"notes": ["The direction of the lowest principal value lies 33° from c.", "The conductivity would be 40% higher without four-phonon scattering, and 1% lower in the relaxation-time approximation. The rise without four-phonon scattering is more than those collisions' share suggests, partly since it rests on modes with little other scattering, which are sampled coarsely.", "Our own correction for the longest sound waves, which phono3py's mesh samples poorly, gives 12% of the conductivity.", "The grains' walls are taken to scatter every phonon. The conductivity in grains includes 0.30 W/(m K) of tunnelling, which was calculated again with the walls' scattering added to the modes' widths. The values by axis within one grain include tunnelling.", "Tunnelling isn't calculated again for the mean values without four-phonon scattering and with one isotope of each element, but is held at 0.30 W/(m K).", "By the fitted force constants, the lowest optical mode at Γ is 59 cm⁻¹, with 90% of its kinetic energy on Na (83% on Na1); and the lowest mode of the waves that double the cell, at q = (0, 0, 1/2), is 56 cm⁻¹, with 97% of its kinetic energy on Na (80% on Na1 and 16% on Na2). A mode can be low because its atoms are heavy, so these shares needn't show which atom is held most loosely.", "At 300 K its phonons are strongly damped. Heat then also shifts their frequencies, which is left out, and can change the value by a third or more.", "A separate calculation of its harmonic spectrum, by frozen waves, found no imaginary mode at its own wavevectors."]}, "run_times": {"this_property": ["Drawing of randomly displaced supercells: 2 s on 4 vCPUs (AMD EPYC).", "r²SCAN single point, 92 runs: from 14 s (36 atoms, 18 k-points) to 58 s (60 atoms, 16 k-points) on 16 vCPUs, summing to 45 min.", "r²SCAN single point, 30 runs: from 30 s (36 atoms, 9 k-points) to 67 s (48 atoms, 9 k-points) on 4 vCPUs (AMD EPYC), summing to 25 min.", "r²SCAN DFPT permittivity and Born charges with their ground state (12 atoms, 180 k-points, 6×6×6 k-mesh for the field's response in a reduced basis, 1,440-point k-mesh for the sum of the electric susceptibility): 2.8 min on 16 vCPUs (AMD EPYC).", "phono3py and FourPhonon, phonon Boltzmann transport with three-phonon scattering and randomly sampled four-phonon processes, after a fit of force constants to given forces (12 atoms, 810 three-phonon q-points): 6.6 min on 16 vCPUs (AMD EPYC).", "Together these used 16 vCPU-hours."]}}